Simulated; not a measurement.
{"property": "capture of carriers at a defect's level", "host": "crystalline InGaZnO₄, with Ga and Zn ordered in rows", "formula": "InGaZnO4", "space_group": "P2/m", "defect": "an interstitial Ga", "symbol": "Ga_i", "level": "(+3/+2)", "series": ["Capture at the levels of Ga_i in crystalline InGaZnO₄, with Ga and Zn ordered in rows", "Capture at the (+3/+2) level of Ga_i in crystalline InGaZnO₄, with Ga and Zn ordered in rows, alone and with a neighbouring defect", "Capture at the (+3/+2) level of interstitials in crystalline InGaZnO₄, with Ga and Zn ordered in rows", "Capture at the (+3/+2) level of interstitial Ga, in several hosts"], "method": "Every value is calculated by DFT, and not measured, in our plane-wave PAW DFT code. Each is under its method's name: the screened hybrid HSE06; DD-r²SCAN, which is r²SCAN with a share of 1/ε∞ = 0.247 of unscreened exact exchange; the middle-range hybrid HISS; or plain r²SCAN, whose gap is too narrow. The cell has 168 sites, on r²SCAN's lattice, with one mean-value k-point and smooth cutoffs centred on 510 eV (HSE06 and HISS) and 540 eV (DD-r²SCAN and r²SCAN). Each charge's start came from a search of many sites, shapes and spins in r²SCAN and HSE06. HSE06 relaxed those starts. To find two states that a downhill path joins, one charge's structure is then given the other charge and relaxed. Each method relaxed both states at those spins, and followed each along the line through the minima, with closed shells kept unpolarised. Lower electronic states were searched for at both minima's structures, and not at the other points. The points take a looser SCF tolerance than the default, which moved a test's energy by under 0.2 meV. Where the carrier leaves its orbital on the defect, the difference of the two curves is extended as a straight line. Levels have Kumagai and Oba's correction (Phys. Rev. B 89, 195205), and count from that method's own band edges. The ions beyond the cell are added, as a second vibration that a point charge displaces, to the relaxation energies, Huang–Rhys factors, light, barriers and cross-sections. Cross-sections follow Alkauskas, Yan and Van de Walle (Phys. Rev. B 90, 075202), on each method's anharmonic curves. All take HSE06's electron–phonon coupling with the bands within 26 meV of the edge, uncorrected for the cell's charge, and a point charge's Sommerfeld factor at HSE06's harmonic mean mass. That analysis is by our own code. There is no spin–orbit coupling, dispersion term, vibrational entropy or narrowing of the gap by vibrations.", "lab_check": {"result": "This kind missed most of the marks that were set before it was compared with measurements. Only its levels passed. The figures are HSE06's, mostly for Si, Ge and GaN, and no gate oxide or silicon nitride was checked.", "levels": "Passed in HSE06 and DD-r²SCAN, and missed in the other two. 55 of 57 were found, and missed by 0.13 eV on average (10% of the gap), and by up to 0.67. DD-r²SCAN's missed by 0.13, HISS's by 0.18 and r²SCAN's by 0.28. Differences within a host missed by 0.14 eV, which is 90% of their mean size, though those over 0.2 eV had the right sign in 93% of pairs. The only three in oxides (Ga₂O₃ and ZnO) were all about 0.4 eV too shallow (34 to 71% of their depth). HSE06's gaps of GaN and AlN are 8% too narrow, and the other hybrids' 5 to 16% too wide. Oxides' gaps may be further off.", "relaxation_energies": "Missed. 20 were too large by 0.17 eV on average (53% of the measured mean), as an offset and not a factor, and the other hybrids' were larger still. In GaN about 0.07 eV of that comes from how the measured ones are defined. Changes within a host were good to 28%, and those over 0.1 eV had the right sign in 96% of pairs. Ten phonon energies were 37% too low, largely as they leave out the ions beyond the cell.", "light": "Missed. All 16 energies were too low, by 0.45 eV on average (17%; DD-r²SCAN's missed by 12% and HISS's by 11%) and by up to 1.3 in ZnO, though changes over 0.2 eV within a host all had the right sign. Ten widths in GaN were within 11% on average, but their order was unreliable.", "cross_sections": "Missed badly. 30 of 44 got a value. The 16 that release under three times their relaxation energy were off by a median factor of 10, and by up to 10⁵. The other 14 were off by a median factor of about 6,000, and by up to 10¹⁰ or more, nearly all too low, as were all 7 at attractive centres.", "barriers": "Missed. The cross-sections' own had a value for only 11, which missed by 0.02 eV on average, or as much as their size. Of the 16 classical barriers on the curves, 8 were under 0.1 eV, and the rest were 0.12 to 2.3 eV. So a high barrier or a small cross-section here doesn't show that the real capture is slow."}, "known_error": "A random sample, of 69 levels of 25 defects, was repeated in HSE06 in a cell about twice as large, at one k-point. In gaps over 2 eV the levels moved by 0.3% of the gap on average, the relaxation energies by 1.5% of their mean and the barriers by 5% of theirs. In narrower gaps those were 1.3%, 7% and 27%, the last mostly in a few cases. Cross-sections typically moved under twofold, but at worst by over 10⁵ (in Ge). By the later, fuller set of those repeats, about one in nine distances between the minima, and one in seven Huang–Rhys factors, moved by 10% or more. Searching 26 crossings in all coordinates changed their barriers by about 20% of their mean, and lowered 5 by over 0.1 eV. In a small cell, VASP's HSE06 repeated 172 sums of the two relaxation energies to 0.3% of their mean in the wider gaps, and to 0.5% in the narrower. In one more it ended in another electronic state, and was 55% higher. A barrier that rests on an extended curve is rough. Searching 47 defects again, with three times the random moves, found a state that was over 0.1 eV lower at 5 of their 154 stable charges (3%), all in oxides.", "definitions": "Q is the mass-weighted distance along the straight line from the higher charge's minimum (x = 0) to the lower's (x = 1). A charge's relaxation energy is its energy at the other's structure above its own minimum. Its phonon energy is from the cell's curvature along Q about that minimum, and its Huang–Rhys factor counts the phonons in its relaxation. A barrier on the curves is the least classical energy at which the two states meet, with the carrier at its band's edge. Tunnelling or a crossing off the line can make a real activation energy far lower, and a repulsive centre's field adds to it. Marcus's is (released − λ)²/4λ, for the mean relaxation energy λ, where the two are within twofold. A capture is inverted if it releases more than the final charge's relaxation energy. Light's energies are vertical ones, between the level and that band's edge. They're given where they lie in the gap and both charges keep the carrier on the defect, and don't show that it glows. A width is at half height, for a Gaussian. It takes one vibration along the line for all those in the cell, and so is narrower than they would give wherever soft and stiff ones both take part. A cross-section is for direct capture by many phonons alone, into one final structure, and is the coefficient over √(3kT/m), with the density-of-states mass. It leaves out capture through excited or hydrogen-like states, other vibrations, Auger capture and light, so a real one can be far larger. The carrier is taken to be in its band, though many oxides trap holes by themselves. A host's atom between the sites, with an empty site beside it, has sometimes just swung aside by about 1 Å, with its bonds whole. A small v is a vacancy.", "notes_with_values_in_HSE06_unless_they_name_another_method": ["Some of these results are doubtful; see the notes after them."], "band_gap_eV": {"HSE06": 3.02, "DD-r²SCAN": 4.08, "HISS": 4.04, "r²SCAN": 1.79}, "level_above_valence_band_eV": {"HSE06": 2.61, "DD-r²SCAN": 3.23, "HISS": 3.35, "r²SCAN": 1.57}, "distance_between_the_minima_u½Å": {"HSE06": 2.34, "DD-r²SCAN": 2.59, "HISS": 2.66, "r²SCAN": 2.19}, "longest_move_of_an_atom_Å": {"HSE06": 0.19, "DD-r²SCAN": 0.21, "HISS": 0.21, "r²SCAN": 0.17}, "part_of_each_relaxation_energy_from_ions_beyond_the_cell_eV": 0.26, "states": [{"charge": 3, "net_spin_μB": 0, "structure_in_HSE06": "One In lies between the sites, with 4 O at 2.04 to 2.08 Å, 2 Ga at 2.59 to 2.92 Å and 2 Zn at 2.91 Å. One Ga lies between the sites, with 4 O at 1.82 to 1.85 Å, 1 In at 2.59 Å and 2 Zn at 2.73 Å. A 6-fold site of In is empty, 1.14 Å from the In and 1.44 Å from the Ga. Those two atoms are 2.59 Å apart.", "relaxation_energy_eV": {"HSE06": 1.03, "DD-r²SCAN": 1.2, "HISS": 1.3, "r²SCAN": 0.83}, "phonon_energy_meV": {"HSE06": 34, "DD-r²SCAN": 34, "HISS": 35, "r²SCAN": 31}, "Huang_Rhys_factor": {"HSE06": 26.0, "DD-r²SCAN": 31.0, "HISS": 34.0, "r²SCAN": 22.0}}, {"charge": 2, "net_spin_μB": 1, "structure_in_HSE06": "One In lies between the sites, with 4 O at 2.07 to 2.12 Å, 2 Ga at 2.47 to 2.92 Å and 2 Zn at 2.89 Å. One Ga lies between the sites, with 4 O at 1.85 to 1.93 Å and 1 In at 2.47 Å. A 6-fold site of In is empty, 1.17 Å from the In and 1.31 Å from the Ga. Those two atoms are 2.47 Å apart.", "relaxation_is_a_rough_one_from_an_extended_curve_in": "HSE06, DD-r²SCAN, HISS and r²SCAN", "relaxation_energy_eV": {"HSE06": 0.74, "DD-r²SCAN": 1.0, "HISS": 1.11, "r²SCAN": 0.71}, "phonon_energy_meV": {"HSE06": 31, "DD-r²SCAN": 34, "HISS": 35, "r²SCAN": 26}, "Huang_Rhys_factor": {"HSE06": 19.0, "DD-r²SCAN": 25.0, "HISS": 28.0, "r²SCAN": 21.0}}], "electron_capture": {"reaction": "Ga_i(+3) + e⁻ → Ga_i(+2)", "centre": "attractive", "energy_released_eV": {"HSE06": 0.41, "DD-r²SCAN": 0.86, "HISS": 0.69, "r²SCAN": 0.22}, "barrier_rests_on_an_extended_curve_in": "HSE06, DD-r²SCAN, HISS and r²SCAN", "barrier_on_the_curves_eV": {"HSE06": 0.04, "DD-r²SCAN": 0.01, "HISS": 0.04, "r²SCAN": 0.09}, "Marcus's_barrier_eV": {"HSE06": 0.06, "DD-r²SCAN": 0.01, "HISS": 0.06, "r²SCAN": 0.1}, "absorbed_light_that_frees_the_carrier_eV": {"HSE06": 1.44, "DD-r²SCAN": 2.06, "HISS": 1.99, "r²SCAN": 1.05}, "doubts_on_the_cross_section": "A value over 1.7e-13 cm² passes what s-wave scattering allows at 300 K, so it only shows that the capture is very fast.", "direct_multiphonon_cross_section_at_300_K_cm²": {"HSE06": 4.8e-12, "DD-r²SCAN": 1.9e-11, "HISS": 4.7e-12, "r²SCAN": 6e-13}, "its_range_among_the_hybrids_in_decades": 0.6, "in_HSE06": {"coupling_eV_per_u½Å": 0.37, "coupling_taken_at": "Ga_i(+2)", "Sommerfeld_factor_at_300_K": 21.0, "coefficient_at_300_K_cm³_per_s": 0.00011, "cross_section_cm²": {"150 K": 7.4e-12, "450 K": 3.7e-12}, "its_activation_energy_near_300_K_eV": -0.02}}, "hole_capture": {"reaction": "Ga_i(+2) + h⁺ → Ga_i(+3)", "centre": "repulsive", "energy_released_eV": {"HSE06": 2.61, "DD-r²SCAN": 3.23, "HISS": 3.35, "r²SCAN": 1.57}, "Marcus's_barrier_eV": {"HSE06": 0.84, "DD-r²SCAN": 1.03, "HISS": 0.96, "r²SCAN": 0.21}, "emitted_light_eV": {"HSE06": 1.58, "DD-r²SCAN": 2.03, "HISS": 2.05, "r²SCAN": 0.74}, "its_width_at_0_K_eV": {"HSE06": 0.51, "DD-r²SCAN": 0.53, "HISS": 0.55, "r²SCAN": 0.47}, "doubts_on_the_cross_section": "The coupling along the line is very weak, as it is where symmetry forbids it, so other vibrations, or a band just past the edge, may carry the capture. A point charge overstates the repulsion of so heavy or weakly screened a carrier.", "direct_multiphonon_cross_section_at_300_K_cm²": {"HSE06": "under 1e-24", "DD-r²SCAN": "under 1e-24", "HISS": "under 1e-24", "r²SCAN": "under 1e-24"}, "in_HSE06": {"coupling_eV_per_u½Å": 0.0006, "coupling_taken_at": "Ga_i(+2)", "Sommerfeld_factor_at_300_K": 1.3e-06}}, "agreement_between_methods": {"the_level_lies": {"in the gap's upper half": "HSE06, DD-r²SCAN, HISS and r²SCAN"}, "the_lower_barrier_on_the_curves_is": {"the electron's": "HSE06, DD-r²SCAN and HISS", "neither, within 0.05 eV or both too high": "r²SCAN"}, "the_electron's_capture_is": {"not inverted": "HSE06, DD-r²SCAN, HISS and r²SCAN"}, "the_hole's_capture_is": {"inverted": "HSE06, DD-r²SCAN, HISS and r²SCAN"}, "range_of_λ_among_the_hybrids_as_percent_of_its_mean": 30}, "atoms_in_HSE06": {"orbital_that_takes_the_carrier": "By Löwdin's projections at x = 0.5 and one k-point, which can make like atoms differ, it has 16% on In1 (mostly s), 9% on Ga1 (mostly s), 5% on O3 (mostly p) and 5% on O7 (mostly p), and 14% on the half of the atoms that is furthest from the defect.", "bonds_and_near_distances_that_change_most_Å_from_+3_to_+2": ["Zn1–O3 2.240 → 2.076", "Zn2–O2 2.229 → 2.082", "O4–Ga2 2.137 → 2.025", "In1–Ga1 2.585 → 2.475", "O4–Ga1 1.846 → 1.928", "In1–O6 2.041 → 2.115"], "columns": "atom | place at x = 0, in Å from the defect's middle | move to x = 1, in Å | moments at x = 0 and 1, in μB | Bader charges likewise", "nearest_atoms": ["In1 | -0.06 -0.01 -1.24 | 0.06 0.01 -0.02 | 0.00 0.22 | 1.84 1.56", "Ga1 | 0.05 0.00 1.34 | -0.03 0.00 -0.13 | 0.00 0.14 | 1.85 1.68", "O1 | 0.10 0.04 3.16 | -0.01 0.00 -0.09 | 0.00 0.00 | -1.35 -1.36", "O2 | -0.01 -1.78 0.92 | 0.00 -0.11 0.09 | 0.00 0.08 | -1.31 -1.31", "O3 | -1.52 0.86 0.89 | -0.12 0.08 0.12 | 0.00 0.08 | -1.31 -1.31", "O4 | 1.62 0.93 1.07 | 0.06 0.04 0.05 | 0.00 0.07 | -1.32 -1.33", "O5 | 0.03 2.03 -1.22 | -0.01 0.08 -0.03 | 0.00 0.07 | -1.28 -1.29", "O6 | -1.81 -1.05 -1.33 | -0.02 -0.01 -0.01 | 0.00 0.06 | -1.29 -1.31", "O7 | 1.74 -0.97 -1.21 | 0.09 -0.07 -0.04 | 0.00 0.08 | -1.28 -1.29", "O8 | -0.10 -0.05 -3.32 | 0.01 0.00 -0.01 | 0.00 0.00 | -1.35 -1.35", "Zn2 | 0.01 -2.07 3.13 | 0.00 0.02 -0.04 | 0.00 0.01 | 1.35 1.35"]}, "curves_in_HSE06": {"columns": "x | Q in u½Å | the cell's energy in eV above its own minimum, of Ga_i(+3) | of Ga_i(+2). Brackets mark a point that the curve leaves out, as one charge's electrons are changing their state there or before it, and a dash one that wasn't obtained.", "points": ["-1.85 | -4.32 | 2.611 | (3.012)", "-1.36 | -3.18 | 1.403 | (1.816)", "-0.89 | -2.08 | 0.599 | (1.010)", "-0.43 | -1.00 | 0.139 | (0.522)", "0.00 | 0.00 | 0.000 | (0.287)", "0.25 | 0.58 | 0.048 | (0.199)", "0.50 | 1.17 | 0.191 | 0.112", "0.75 | 1.75 | 0.430 | 0.034", "1.00 | 2.34 | 0.765 | 0.000", "1.53 | 3.57 | 1.791 | 0.203", "1.89 | 4.43 | 2.739 | 0.616", "2.32 | 5.42 | 4.083 | 1.407", "2.77 | 6.46 | (5.719) | 2.603"]}, "host_crystal": {"primitive_cell_Å": ["6.6346 0.0248 0.0275", "-1.6479 2.8543 0.0000", "1.6985 0.9806 8.6074"], "supercell_matrix": [[-2, -3, 1], [0, 3, -1], [-1, -3, -1]], "nearest_image_Å": 13.2, "means_over_directions_in_r²SCAN": {"optical_permittivity": 4.05, "static_permittivity": 11.9, "mean_longitudinal_optical_phonon_meV": 70}, "masses_of_one_band_and_valley_in_HSE06": {"electron": {"density_of_states": 0.25, "harmonic_mean": 0.25}, "hole": {"density_of_states": 2.1, "harmonic_mean": 1.7}}}, "notes_on_the_results": {"notes_with_values_in_HSE06_unless_they_name_another_method": ["This Ga_i(+3) lies 0.05 eV above the lowest that was found at that charge. The level between the two charges' lowest states is at 2.66 eV from the valence band's edge.", "The search for starts, in HSE06 or r²SCAN, met a state well under its own lowest Ga_i(+3), at this charge or another, in which the host had rearranged further or another defect had formed. That state wasn't taken as a start.", "Ga_i(+2) is never the lowest charge (a negative U), by at least 0.03 eV: +3 and +1 are equal at 2.63 eV from the valence band's edge.", "When the lowest Ga_i(+3) was given an electron, a carrier stayed spread over the cell as it relaxed."]}, "run_times": ["HSE06 relaxation and search for lower electronic states in our DFT code, 4 runs (169 atoms): 22 to 26 s each on one H100.", "HSE06 in our DFT code: both charges' relaxations, the points of both curves, and the searches for lower electronic states (169 atoms): 198 s on one H100.", "HSE06 relaxation of the perfect supercell, and band edges in the primitive cell, in our DFT code (168 atoms): 20 s on one H200.", "HSE06 electron–phonon couplings with the band edges in our DFT code (169 atoms): 109 s on one H100.", "DD-r²SCAN in our DFT code: both charges' relaxations, the points of both curves, and the searches for lower electronic states (169 atoms): 247 s on one H100.", "DD-r²SCAN relaxation of the perfect supercell, and band edges in the primitive cell, in our DFT code (168 atoms): 27 s on one H200.", "HISS in our DFT code: both charges' relaxations, the points of both curves, and the searches for lower electronic states (169 atoms): 246 s on one H100.", "HISS relaxation of the perfect supercell, and band edges in the primitive cell, in our DFT code (168 atoms): 41 s on one H200.", "r²SCAN in our DFT code: both charges' relaxations, the points of both curves, and the searches for lower electronic states (169 atoms): 1,498 s on 32 vCPUs (AMD EPYC 9755).", "r²SCAN relaxation of the perfect supercell, and band edges in the primitive cell, in our DFT code (168 atoms): 18 s on 32 vCPUs (AMD EPYC)."]}